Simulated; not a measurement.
{"formula": "TbHo3S6", "space_group": "P2_1/m", "property": "point defect", "of": {"defect": "interstitial Ho"}, "method": {"name": "r²SCAN supercell at one k-point, searched from several starting structures in PBEsol, corrected for its size, and set against HSE06's band edges, with the 4f electrons of Ho held in the core, as many as Ho³⁺ has", "program": "VASP 6.6.1, with our DFT code for the band edges and the permittivity, and pydefect 0.10.1 for the correction", "known_error": "This sort of defect wasn't checked systematically, but donors' levels deeper than 0.1 eV were 0.4 eV from measured ones on average, and anion vacancies' 0.6 eV; any level at which the 4f shell of Ho gains or loses an electron is missing, and so is any charge that needs one; formation energies were 0.5 eV off for Schottky and Frenkel pairs, nearly all in halides, and a like calculation of neutral oxygen vacancies was 0.8 eV off."}, "notes": ["Charges from +3 to +1 were calculated, in a supercell of 60 atoms whose images lie 11.0 Å apart. There, at one mean-value k-point, away from Γ, VASP relaxed six defect structures with PBEsol, and then, with r²SCAN, the best at each charge that the defect held. A relaxation stops, often at its first step in the second functional, once it is predicted to gain under 4 meV more in the first or 8 meV in the second, and that gain is counted. One that runs out of steps may have up to 50 meV left. The size correction (after Kumagai and Oba) uses a static permittivity of 14.6 to 17.7 by axis.", "Only its likeliest places were calculated, so a lower one may have been missed. Only the nearest neighbours are listed, so longer bonds may be left out.", "The remaining notes are on the crystal's structure and ground state.", "Tb and Ho are calculated as trivalent, with their 4f electrons held in the core, so those moments and levels are left out. Their PAW files are pslibrary's, regenerated with an added f projector that was set by agreement with VASP.", "The gap in r²SCAN is typically 20 to 30% too narrow, by our tests."], "caution": "Some of these results are doubtful; see the notes after them.", "structure": {"cell": {"a": 10.966, "b": 3.925, "c": 11.233, "beta": 108.77}, "sites": [["Tb", "2e", 0.0452, 0.25, 0.1913], ["Ho", "2e", 0.1611, 0.25, 0.5843], ["Ho", "2e", 0.4343, 0.25, 0.3317], ["Ho", "2e", 0.682, 0.25, 0.0032], ["S", "2e", 0.1122, 0.25, 0.9626], ["S", "2e", 0.3973, 0.25, 0.5623], ["S", "2e", 0.4774, 0.25, 0.1127], ["S", "2e", 0.7433, 0.25, 0.7757], ["S", "2e", 0.8077, 0.25, 0.2509], ["S", "2e", 0.9184, 0.25, 0.5975]], "relaxed_in": "r²SCAN", "starting_structure": "a calculated one from the Alexandria database"}, "values": {"host_band_gap_eV": 1.9, "stable_charges": [3, 2], "further_charges_may_be_stable": true, "transition_levels": [{"charges": "+3/+2", "above_valence_band_eV": null, "below_conduction_band_eV": null}], "formation_energy_with_fermi_level_at_valence_band_top_eV": {"+3": -3.31, "+2": null}, "formation_energy_with_fermi_level_in_mid_gap_eV": -0.47, "growth_for_these_energies": {"favours_the_defect": "most", "chemical_potentials_from_elements_at_0_K_eV": {"Ho": -2.29}, "in_equilibrium_with": ["solid Ho₂S₃ (structure by analogy)", "solid Tb₂S₃ from the Materials Project", "solid Tb₄HoS₇ from Alexandria"]}, "opposite_growth": {"chemical_potentials_from_elements_at_0_K_eV": {"Ho": -5.96}, "in_equilibrium_with": ["solid Ho₂S₃ (structure by analogy)", "solid Tb₂S₃ from the Materials Project", "solid TbS₂ from the Materials Project"], "adds_to_formation_energy_eV": 3.68}}, "ground_state": {"method": "r²SCAN", "program": "our DFT code", "energy_above_hull_meV_per_atom": 3, "magnetic_order_without_4f_moments": "none"}, "notes_on_the_results": {"notes": ["Aligned by the mean electrostatic potential, HSE06's valence-band top lies 0.36 eV below r²SCAN's, and its conduction-band bottom 0.10 eV above r²SCAN's, whose gap is 1.44 eV with the supercell's settings. The 4f electrons of Tb and Ho are held in the core, so any band edge, level or trapping that they would bring is left out. Unless it is said below, a deep level stays put while those edges move, so its depth changes by that edge's shift.", "The level (+3/+2) isn't settled: at a charge of +2, no state was found that holds its electron, but with a calculated band mass of 0.72 free-electron masses that would be bound too tightly for a hydrogen-like model. It isn't known whether the defect can turn negative.", "At a charge of +3, it has 6 S at 2.55 to 2.93 Å.", "These energies put the crystal 3 meV per atom above its competing phases of other formulas, which is within the functional's error, so it is taken as level with them, which narrows the chemical potentials' range or fixes them. From its element at 0 K, whatever else that would form, it costs 2.29 eV less.", "These further numbers aren't settled. With a calculated band mass of 0.72 free-electron masses, a hydrogen-like model would bind the electron at a charge of +2 by roughly 0.34 eV, though it doesn't hold for so tight an orbit.", "Whether a charge more negative than +2 is stable isn't known, since that turns on an energy that this method can't give.", "These numbers aren't settled, and are only for information. With the Fermi level at the valence-band top, the formation energy came out at −1.66 eV or less at a charge of +2, 0.08 eV or less at +1 and 1.94 eV or less at 0. A bound isn't a run's energy, but that of the next charge with a weakly bound carrier added.", "With the Fermi level less than 1.10 eV above the valence-band top its energy is below zero, so it would form until it had pushed the Fermi level back."]}, "run_times": {"this_property": ["Our DFT code, r²SCAN single point (20 atoms, 24 k-points): 16 s on 4 vCPUs (Intel Xeon).", "Our DFT code, HSE06 single point (20 atoms, 48 k-points): 2.0 min on 32 vCPUs (Intel Xeon).", "Our DFT code, r²SCAN single point with band energies (20 atoms, 48 k-points, bands at 4 k-points): 31 s on 4 vCPUs (Intel Xeon).", "Our DFT code, r²SCAN DFPT Γ-point phonons, permittivity and Born charges with their ground state (20 atoms, 48 k-points, 336-point k-mesh for the field's response in a reduced basis): 26 min on 16 vCPUs (Intel Xeon).", "pydefect, finite-size charge corrections, 7 runs: 2 to 3 s each on 4 vCPUs, summing to 16 s.", "Its runs, timed or not, include those on the perfect crystal, and any on an element, but not those behind its hull of competing phases."]}}